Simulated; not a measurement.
{"property": "adsorption energy beyond DFT", "adsorbate": "AlMe3", "adsorbate_name": "trimethylaluminium", "adsorbate_formula": "C3H9Al", "surface": "bare Cu₂O(111)", "series": ["Adsorption of the methylaluminium chlorides on bare Cu₂O(111), changing the number of Cl", "Adsorption of compounds of Al on bare Cu₂O(111), changing the ligands", "Adsorption of the compounds MMe3 on bare Cu₂O(111), changing the central atom M", "Adsorption of AlMe3 on bare oxides, changing the oxide"], "definition": "The energy of the slab with one adsorbate, less those of the relaxed clean slab and the free adsorbate, so that a negative one means binding. It has no zero-point, thermal or spin–orbit term.", "slab": "The slab was cut from the bulk crystal, with 4 trilayers, of which the lowest 2 are held. Its back is bare and relaxed. Its cell has 32 O and 64 Cu, and one adsorbate on one side, which is 0.81 per nm².", "structures": "A value beyond DFT is from single points on r²SCAN+rVV10's lattice and structures, and not at its own minimum. The structure with the adsorbate is the lowest found in which it stays whole, from poses that learned potentials proposed. 1 of its C is bonded to 1 Cu of the surface; its Al is bonded to 1 Cu and 1 O of the surface.", "methods": {"RPA": "Exact exchange and the RPA's correlation on PBEsol's orbitals, with PAW, cutoffs of 570 eV for the orbitals and 200 eV for the response, and the DFT code's own corrections for that cutoff and for the mesh. It takes the whole slab, without spin, in a cell 22 Å high, with the Γ point, and the free adsorbate in a box. rSE adds renormalised single excitations.", "the functionals": "Plane-wave PAW DFT, with a dipole correction and Gaussian smearing of 0.01 eV, extrapolated to none. r²SCAN+rVV10 relaxed the slabs at a cutoff of 570 eV with the Γ point. rev-vdW-DF2, RPBE-D3, HSE06-D3 and ωB97M-V are self-consistent single points on those structures, at 510 eV (570 for ωB97M-V). D3 is the dftd3 library's, with zero damping for RPBE and Becke–Johnson damping for HSE06. The free adsorbate is in a box, at Γ, relaxed from a conformer that the learned potential OrbMol chose. The DFT code's cutoffs are the middle of a smooth edge, and its single points have its search for lower electronic states. The slab's runs have no spin, and that with the adsorbate was tested for a magnetic state."}, "known_errors": {"beyond DFT": "This sort of face and adsorbate is unchecked against measurements. Against 25 measured energies of small molecules on bare MgO, TiO₂ and ZnO, RPA+rSE erred by 0.15 eV (24%) on average, nearly all by binding too strongly, which met our marks; RPA erred by 0.09 eV (15%) on average, which met our marks; r²SCAN+rVV10 erred by 0.12 eV (20%) in the same cases. In 76 adsorptions on covalent faces, mostly weak ones (with a median of 0.4 eV), correcting a cluster to CCSD(T) moved RPA+rSE by 0.03 eV (6%) on average, and the RPA alone lay 0.09 eV (17%) from the result. In tests of convergence alone, a finer mesh or a higher response cutoff moved the RPA by 0.01 eV (1%) on average.", "the functionals": "Against 25 measured energies of small molecules on bare MgO, TiO₂ and ZnO, r²SCAN+rVV10 passed our check. It missed them by 0.12 eV on average (20% of their mean), always binding too strongly, and changes between like cases by 0.08 eV (23%). The other methods' errors in the energies were 9% in rev-vdW-DF2, 17% in RPBE-D3, 24% in HSE06-D3 and 19% in ωB97M-V. None of those adsorbates had Al, so this case counts as unchecked. In 76 adsorptions of molecules on silicon and, less often, its oxide and nitride, mostly weak ones, the mean differences from our values corrected to CCSD(T) were 8% (0.05 eV) for r²SCAN+rVV10, 10% for rev-vdW-DF2, 12% for ωB97M-V, 15% for RPBE-D3 and 17% for HSE06-D3. In 70 random cases, two searches that were at least as thorough as this one differed by over 0.05 eV in five (by up to 1.2 eV, or about 50%), and in a sixth only one of them found a minimum with the molecule whole. So a lower structure is missed in a few per cent or more. In 25 cases, 1.3 to 2 times the area moved the energy by 0.02 eV on average (1%), and 0.19 at most. In 27 cases on nine crystalline faces, a slab half as thick again moved it by 0.01 eV on average (1%) and 0.08 at most, but on rutile TiO₂(110) the thickness moved it by up to 0.3 eV (12%)."}, "notes": ["This is the stoichiometric face, whose singly bonded Cu have sunk sideways, 1.6 Å from their sites, and move easily. A face without them may be more stable, and wasn't tried.", "The energies count from a single molecule, but its vapour can be largely dimers or larger clusters, from which it would bind less strongly.", "Relaxed again without the adsorbate, the slab ended 0.12 eV below its first form in r²SCAN+rVV10, and the energies count from that lower one. The search was then made again on the lowered slab, and its counts are of that second one.", "In r²SCAN+rVV10 the search also met a lower product of a reaction, so the whole adsorbate is at best metastable."], "adsorption_energy_eV": {"RPA+rSE": -2.56, "RPA": -2.18, "r²SCAN+rVV10": -2.42, "rev-vdW-DF2": -2.08, "RPBE-D3": -2.35, "HSE06-D3": -2.68, "ωB97M-V": -2.63}, "agreement": "All the methods agree on the sign.", "parts_of_RPA+rSE_eV": {"without_correlation": -1.36, "RPA_correlation": -0.82, "single_excitations": -0.38}, "structure": {"about": "In Å, from the slab's nearest atom, with z along the outward normal.", "cell_ang": [[11.965, 0.0, 0.0], [-5.982, 10.362, 0.0], [0.0, 0.0, 30.0]], "adsorbate": ["Al -0.16 -0.95 1.59", "C -0.50 -3.19 1.60", "H 0.08 -4.12 1.53", "H -1.55 -3.44 1.75", "H -0.13 -2.79 2.56", "C 1.59 -0.77 2.47", "H 2.36 -1.45 2.09", "H 1.52 -0.96 3.55", "H 2.00 0.25 2.37", "C -1.85 -0.38 2.39", "H -1.97 0.71 2.36", "H -2.74 -0.81 1.91", "H -1.91 -0.66 3.45"], "nearest_atoms_of_the_slab": ["O 0.00 0.00 0.00", "Cu -0.28 -2.82 -0.29", "O -3.46 -4.42 -0.03", "Cu 1.60 -0.71 -0.62", "Cu 1.34 -5.61 -0.56", "Cu -1.66 -0.34 -0.80", "O -3.42 -0.90 -0.96", "Cu -1.96 -5.21 -0.67", "Cu -3.47 -2.73 -0.66", "O 3.16 -1.63 -0.97", "O -0.39 -6.14 -0.94", "O 2.93 -5.10 0.11", "Cu -4.91 0.07 -0.51", "Cu 3.12 -3.43 -0.57", "Cu 4.37 -0.35 -0.47", "Cu 0.17 1.74 -0.60", "Cu 2.80 1.39 -0.96", "O -0.07 -2.84 -2.15"]}, "run_times": ["the RPA on PBEsol's orbitals, in the DFT code, 2 runs (96 to 109 atoms): 63 to 68 s each on one H100.", "the RPA on PBEsol's orbitals, for the free adsorbate, in the DFT code (13 atoms): 27 s on one H100."]}